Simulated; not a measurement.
{"formula": "Rb8O3Br2", "space_group": "P6_3mc", "property": "relaxed structure and formation energy", "method": {"name": "r²SCAN+rVV10", "program": "dft"}, "notes": ["A learned potential took the relaxation's first steps, and DFT finished it. No distortion of lower symmetry was looked for, except any that an order of spins or orbitals brings, so the crystal may be unstable against one.", "The hull is built from a list of measured and predicted phases of these elements, in the same method. Most of those were relaxed by a learned potential and then loosely by DFT, which in a few left the potential's cell as it was.", "A label such as Rb1 counts that element's sites, in the structure's order.", "The formation energy is relative to bcc Rb, O₂ molecules and solid Br₂.", "Our list of phases has no other structure of this formula, so none was compared."], "caution": "Some of these results are doubtful; see the notes after them.", "structure": {"cell": {"a": 8.493, "c": 15.653}, "sites": [["Rb", "2a", 0, 0, 0], ["Rb", "2b", "1/3", "2/3", 0.1825], ["Rb", "6c", 0.1537, 0.8463, 0.6777], ["Rb", "6c", 0.4731, 0.5269, 0.997], ["O", "6c", 0.1637, 0.8363, 0.0922], ["Br", "2b", "1/3", "2/3", 0.3952], ["Br", "2b", "1/3", "2/3", 0.8187]], "relaxed_in": "r²SCAN+rVV10", "before_relaxation": {"source": "a calculated one from the Alexandria database", "space_group": "P6_3mc", "cell": {"a": 8.73, "c": 15.848}, "sites": [["Rb", "2a", 0, 0, 0], ["Rb", "2b", "1/3", "2/3", 0.1821], ["Rb", "6c", 0.1531, 0.8469, 0.6743], ["Rb", "6c", 0.4732, 0.5268, 0.9949], ["O", "6c", 0.1639, 0.8361, 0.0902], ["Br", "2b", "1/3", "2/3", 0.3976], ["Br", "2b", "1/3", "2/3", 0.8145]]}}, "values": {"formation_energy_eV_per_atom": -1.314, "energy_above_hull_meV_per_atom": 86, "cohesive_energy_eV_per_atom": 2.71, "band_gap_eV": 0.81, "gap_is_direct": true, "least_direct_gap_eV": 0.81, "density_g_per_cm3": 3.03, "volume_Å3_per_atom": 37.61, "magnetic_order": "none", "dimensions_of_bonding": 3, "is_polar": true, "nearest_neighbours_Å": {"Rb–O": 2.69, "Rb–Br": 3.26}, "neighbours": {"Rb1": "3 O at 2.81 Å [RbO₃, with angles of 96°]", "Rb2": "3 O at 2.87 Å and 1 Br at 3.33 Å [RbO₃Br tetrahedron, angles 98 to 120°]", "Rb3": "2 O at 2.69 Å (101° apart) and 1 Br at 3.44 Å [RbO₂Br, with angles of 101 and 128°]", "Rb4": "2 O at 2.75 Å (104° apart) and 2 Br at 3.26 and 3.47 Å [RbO₂Br₂ tetrahedron, angles 97 to 121°]", "O": "6 Rb at 2.69 to 2.87 Å", "Br1": "4 Rb (3 at 3.26 and 1 at 3.33 Å)", "Br2": "6 Rb (3 at 3.44 and 3 at 3.47 Å)"}, "shortest_distances_of_other_pairs_Å": {"Rb–Rb": 3.56}, "lowest_mixture_of_other_formulas": [{"formula": "Rb3OBr", "space_group": "Pnma", "share_of_atoms": 0.769, "formation_energy_eV_per_atom": -1.483, "structure_is_by_analogy": true}, {"formula": "Rb2O", "space_group": "Fm-3m", "share_of_atoms": 0.231, "formation_energy_eV_per_atom": -1.123, "structure_is_from": "the Materials Project"}], "energy_above_that_mixture_meV_per_atom": 86}, "notes_on_the_results": {"notes": ["No moments survive from a start with parallel spins.", "The band gap is direct, at Γ.", "At its size, the gap in r²SCAN+rVV10 is typically 20 to 40% too narrow, by our tests, and can be under half the real one."], "on_the_method": {"known_error": "On compounds with a large volume per atom in our tests, it missed measured formation enthalpies by 0.06 eV per atom and volumes by 1.7% on average. Its competing phases and elements may have used any of our builds. Put on one zero, their energies agreed within 0.13 meV per atom in nine of ten, but about one magnetic run in fifty ended in another state."}}, "run_times": {"relaxation_and_ground_state": ["The learned potential PET-MAD, first guess at the structure, which DFT may not use (26 atoms): 17 s on 4 vCPUs (AMD EPYC).", "r²SCAN+rVV10 single point (26 atoms, 18 k-points, spin-polarised): 40 s on 16 vCPUs (Intel Xeon).", "r²SCAN+rVV10 relaxation, 2 runs (26 atoms): 19 s (75 k-points, 2 steps) and 40 s (32 k-points, 6 steps) on 16 vCPUs (Intel Xeon).", "r²SCAN+rVV10 single point with band energies, 2 runs (26 atoms, 32 k-points): 22 s (bands at 3 k-points) and 44 s (bands at 39 k-points) on 16 vCPUs (Intel Xeon).", "Together these used 45 vCPU-minutes."]}}